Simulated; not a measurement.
{"material": "amorphous SiO₂/largely crystalline HfO₂ with an oxide layer of 75% Ge and 25% Pm", "family": "dipole layers between amorphous silica and largely crystalline hafnia", "design": {"dopant": "Ge", "codopant": "Pm", "share": 25}, "added_cations_1e14_per_cm2": {"Ge": 5.44, "Pm": 1.81}, "method": "Learned potentials made this structure. NEP89 quenched the two films, and PET-MAD relaxed them, and then, with every mass set to 25 u, melted the middle of the stack at 5000 K, held it at 3200 K for 4.5 ps, cooled it to 1400 K in 9 ps and then to 100 K, and relaxed it. r²SCAN in our DFT code at 500 eV (PAW, Γ point, dipole correction) then relaxed it for up to 12 steps, towards 0.12 eV/Å. Atoms tagged 0 stayed where the potentials put them, and those tagged 2 moved as one body. The undoped stacks' and crystalline oxides' values were calculated beforehand in our DFT code, with the same PAW files. A threshold shift is the vacuum step of a blank, which is the same stack with a layer of HfO₂, less this stack's. The learned potential is poor for open 4f shells, so it melted La in place of Pm, and only the DFT relaxation tells the two apart. There Pm is trivalent, with its 4f electrons held in the core, so their levels are left out of the gap.", "check_against_measurements": "This method missed its check: for six elements, differences between mean shifts were 0.32 V off, where 0.25 was allowed and predicting no change gives 0.44. That supports a large change's direction, and not its size. The other quantities are unchecked. No measured shift was compared for Ge. No measured shift was compared for Pm.", "limits": "There is no silicon channel, gate metal or fixed charge, and the layer was put at the interface by hand. The potentials have no explicit long-range electrostatics. PET-MAD's energies favour large dipoles more than r²SCAN's do, so it probably exaggerates differences between layers. The slab's free faces can set its gap. The melt's height is fixed by an assumed volume for each oxide, which the added thickness mostly repeats.", "note": "This is one small glass. Its step scatters from glass to glass by 0.6 to 1.2 V, depending on the layer, so only the mean of many is a prediction. A state's shares are as our DFT code divides it among the atoms, and another division would give other shares.", "caution": "Some of these results are doubtful; see the notes after them.", "zero_of_the_shifts": "The blank only adds HfO₂ to HfO₂, which should shift nothing, yet its vacuum step lies 0.26 ± 0.05 V from that of the stack with no layer, for an unknown cause. So the zero of these shifts is unsure by about that much, and those from the blank were mostly more negative than the measured ones. This layer's mean shift is negative from the blank and positive from the stack with no layer, so the calculation doesn't show which way it moves a threshold.", "threshold_shift_of_all_cells_V": {"mean": -0.128, "standard_error": 0.075, "cells": 126, "mean_from_the_stack_with_no_layer": 0.147}, "r2SCAN": {"vacuum_step_hafnia_less_silica_eV": -1.126, "slab_gap_eV": 4.047, "highest_filled_state_shares": {"O": 0.95, "Si": 0.0, "Hf": 0.05, "Ge": 0.0, "Pm": 0.0}, "lowest_empty_state_shares": {"O": 0.58, "Si": 0.03, "Hf": 0.1, "Ge": 0.24, "Pm": 0.06}, "threshold_shift_V": -0.164, "largest_force_left_eV_per_angstrom": 0.109, "dopants": {"Ge": {"effective_coordination_number": 4.46, "oxygen_bond_angstrom": 1.794, "share_of_its_oxygens_on_Si": 0.3, "share_of_its_oxygens_on_Hf": 0.57}, "Pm": {"effective_coordination_number": 5.23, "oxygen_bond_angstrom": 2.398, "share_of_its_oxygens_on_Si": 0.45, "share_of_its_oxygens_on_Hf": 0.36}}, "Si_O_Si_bridges": 44, "oxygens_on_one_Si": 8, "O_O_bonds": 0}, "structure_from_the_learned_potentials": {"cell_angstrom": [10.5, 10.5, 29.0], "elements": "O O O Si O Si Si Si Si O O O Si O O Si O O Si O Si O O Si O Si O Si O Si O O O O O Si O O Si O Si O O O O O O Si O O O O O O O Si O Si Si Si Si O Si O O O O O Si O O O O Hf O Hf Hf O O O O O O O O O Hf Hf O O O Hf O Hf O O O O Hf O Hf O O O Hf O Hf Hf O O O O Hf Hf Hf O Hf Hf O Hf O O O Hf Hf Hf O O O Hf O Hf O O O O O O O O Hf O O O Ge O O Ge O Ge O O Pm O O Ge Ge O O O Pm O O O Ge O O", "tags": "10100111100101111100001100001000111111010101001000010001111010110101010022122122122221112121112222212211211121221221111211112212122111212111122211111111111111111111111", "positions_angstrom": [[3.164, 5.518, 9.959], [8.64, 5.703, 7.542], [2.27, 9.81, 9.109], [5.654, 4.928, 6.732], [6.681, 10.021, 8.842], [5.943, 0.925, 9.128], [0.806, 4.031, 12.103], [4.377, 5.337, 11.032], [1.797, 4.942, 9.269], [6.353, 4.644, 8.179], [8.553, 8.902, 7.424], [1.383, 2.531, 12.335], [1.719, 0.686, 8.523], [8.066, 8.424, 16.473], [8.378, 6.068, 12.004], [9.342, 9.907, 11.543], [4.67, 0.559, 10.119], [0.27, 0.185, 11.697], [2.967, 1.622, 5.954], [2.766, 3.223, 5.643], [8.082, 9.222, 8.921], [2.188, 3.916, 8.012], [9.142, 9.853, 9.936], [1.462, 1.238, 11.384], [8.873, 7.211, 5.395], [7.969, 4.474, 8.389], [9.904, 9.843, 5.383], [2.728, 4.519, 6.597], [9.692, 3.855, 12.313], [0.227, 0.651, 5.924], [0.451, 7.987, 6.764], [4.494, 1.259, 5.461], [7.206, 3.615, 12.099], [8.124, 0.106, 12.371], [8.426, 4.468, 9.931], [2.984, 8.367, 9.417], [1.444, 1.628, 9.826], [7.381, 7.747, 9.316], [8.563, 2.838, 6.001], [3.27, 4.622, 15.491], [8.208, 5.837, 5.971], [4.988, 3.884, 10.644], [2.876, 1.287, 7.548], [6.748, 1.994, 10.074], [8.455, 3.114, 7.615], [5.592, 3.574, 5.867], [3.997, 5.294, 12.611], [9.53, 8.482, 6.21], [0.432, 0.506, 7.54], [6.58, 5.996, 5.924], [1.726, 0.815, 5.262], [2.414, 8.047, 10.916], [4.114, 5.325, 6.858], [0.811, 6.047, 8.551], [7.326, 1.817, 5.586], [8.69, 7.316, 12.96], [4.896, 9.898, 12.801], [4.436, 0.544, 11.742], [5.991, 7.846, 10.19], [1.43, 6.865, 7.299], [6.04, 2.858, 11.269], [1.761, 5.754, 6.148], [8.422, 4.536, 11.54], [0.971, 4.363, 10.532], [8.563, 4.352, 5.315], [5.572, 6.406, 10.822], [5.712, 1.647, 7.699], [4.628, 8.365, 9.47], [5.797, 2.002, 6.128], [9.619, 8.394, 12.11], [2.737, 7.598, 7.929], [9.898, 2.016, 5.62], [8.256, 3.033, 21.925], [9.73, 10.032, 23.309], [1.277, 0.134, 17.795], [9.732, 3.032, 23.309], [1.893, 8.282, 22.206], [6.95, 8.354, 20.146], [0.526, 4.78, 23.677], [3.006, 6.532, 21.922], [9.824, 1.585, 19.339], [5.727, 6.534, 21.728], [8.585, 1.283, 23.738], [3.334, 4.782, 23.736], [8.254, 6.535, 21.926], [6.56, 0.941, 16.774], [5.757, 3.073, 19.459], [0.273, 9.885, 16.128], [0.525, 8.283, 23.68], [4.158, 6.679, 17.625], [5.726, 10.032, 21.728], [5.288, 9.886, 19.62], [4.381, 4.714, 19.4], [0.64, 6.396, 19.447], [0.479, 3.031, 21.721], [5.774, 1.282, 23.685], [3.008, 3.032, 21.921], [8.585, 8.284, 23.738], [4.48, 3.031, 23.312], [4.461, 1.357, 19.31], [7.143, 1.283, 22.213], [3.332, 1.283, 23.735], [9.251, 0.853, 16.534], [3.891, 9.716, 17.923], [7.144, 4.783, 22.212], [4.366, 8.208, 20.002], [3.555, 8.287, 16.488], [0.449, 10.171, 19.614], [0.477, 10.031, 21.722], [3.934, 1.476, 16.071], [0.477, 6.533, 21.723], [8.586, 4.785, 23.737], [5.313, 6.531, 19.574], [7.141, 8.284, 22.215], [1.895, 4.781, 22.206], [1.764, 1.225, 20.097], [3.251, 4.823, 17.539], [3.076, 1.143, 17.842], [6.886, 4.813, 20.05], [4.477, 10.032, 23.312], [1.26, 8.319, 19.919], [6.895, 1.191, 19.988], [1.713, 4.79, 20.181], [8.184, 5.057, 18.375], [1.894, 1.283, 22.206], [9.73, 6.533, 23.309], [6.845, 6.714, 18.23], [5.774, 4.782, 23.682], [2.146, 3.025, 18.056], [4.477, 6.531, 23.312], [5.729, 3.031, 21.728], [8.177, 1.078, 18.326], [7.54, 3.072, 18.243], [5.256, 8.71, 15.701], [3.332, 8.282, 23.734], [1.63, 5.946, 17.826], [0.525, 1.283, 23.677], [9.212, 6.945, 18.925], [9.621, 6.917, 14.218], [6.694, 9.533, 18.079], [0.774, 3.052, 19.594], [3.005, 10.033, 21.922], [8.254, 10.033, 21.925], [5.773, 8.282, 23.687], [5.494, 2.288, 16.11], [2.8, 0.465, 11.935], [10.38, 10.253, 14.275], [7.94, 8.205, 18.635], [6.587, 8.874, 11.29], [6.625, 9.634, 16.203], [9.914, 4.519, 19.165], [5.056, 3.384, 17.454], [8.499, 1.605, 14.456], [2.186, 9.452, 15.522], [7.001, 10.306, 14.561], [6.657, 9.471, 12.957], [2.953, 5.486, 14.023], [7.34, 7.943, 13.57], [0.097, 7.946, 16.534], [5.213, 1.873, 12.264], [1.778, 8.776, 13.108], [1.41, 5.052, 13.192], [8.738, 5.535, 16.481], [6.57, 2.823, 14.898], [9.218, 7.091, 15.932], [9.117, 9.643, 18.84], [2.888, 7.171, 14.502]]}, "structure_after_r2SCAN": {"cell_angstrom": [10.5, 10.5, 29.0], "elements": "O O O Si O Si Si Si Si O O O Si O O Si O O Si O Si O O Si O Si O Si O Si O O O O O Si O O Si O Si O O O O O O Si O O O O O O O Si O Si Si Si Si O Si O O O O O Si O O O O Hf O Hf Hf O O O O O O O O O Hf Hf O O O Hf O Hf O O O O Hf O Hf O O O Hf O Hf Hf O O O O Hf Hf Hf O Hf Hf O Hf O O O Hf Hf Hf O O O Hf O Hf O O O O O O O O Hf O O O Ge O O Ge O Ge O O Pm O O Ge Ge O O O Pm O O O Ge O O", "tags": "10100111100101111100001100001000111111010101001000010001111010110101010022122122122221112121112222212211211121221221111211112212122111212111122211111111111111111111111", "positions_angstrom": [[3.133, 5.526, 9.925], [8.64, 5.703, 7.542], [2.253, 9.807, 9.106], [5.654, 4.928, 6.732], [6.681, 10.021, 8.842], [5.936, 0.918, 9.121], [0.76, 3.996, 12.058], [4.38, 5.316, 10.937], [1.776, 4.93, 9.256], [6.353, 4.644, 8.179], [8.553, 8.902, 7.424], [1.342, 2.504, 12.32], [1.719, 0.686, 8.523], [8.128, 8.361, 16.22], [8.4, 6.063, 11.861], [9.387, 9.911, 11.454], [4.649, 0.549, 10.09], [0.314, 0.162, 11.588], [2.967, 1.622, 5.954], [2.766, 3.223, 5.643], [8.082, 9.222, 8.921], [2.188, 3.916, 8.012], [9.179, 9.884, 9.855], [1.489, 1.234, 11.352], [8.873, 7.211, 5.395], [7.969, 4.474, 8.389], [9.904, 9.843, 5.383], [2.728, 4.519, 6.597], [9.646, 3.803, 12.288], [0.227, 0.651, 5.924], [0.451, 7.987, 6.764], [4.494, 1.259, 5.461], [7.137, 3.656, 12.05], [8.148, 0.108, 12.24], [8.457, 4.393, 9.905], [2.988, 8.37, 9.4], [1.489, 1.661, 9.806], [7.395, 7.73, 9.274], [8.563, 2.838, 6.001], [3.311, 4.582, 15.287], [8.208, 5.837, 5.971], [4.955, 3.855, 10.533], [2.876, 1.287, 7.548], [6.741, 1.97, 10.083], [8.455, 3.114, 7.615], [5.592, 3.574, 5.867], [4.02, 5.25, 12.511], [9.53, 8.482, 6.21], [0.432, 0.506, 7.54], [6.58, 5.996, 5.924], [1.726, 0.815, 5.262], [2.434, 8.043, 10.894], [4.114, 5.325, 6.858], [0.811, 6.047, 8.551], [7.326, 1.817, 5.586], [8.736, 7.309, 12.8], [4.93, 9.896, 12.739], [4.428, 0.538, 11.714], [5.988, 7.822, 10.114], [1.43, 6.865, 7.299], [5.993, 2.86, 11.228], [1.761, 5.754, 6.148], [8.392, 4.511, 11.503], [0.933, 4.327, 10.493], [8.563, 4.352, 5.315], [5.577, 6.376, 10.725], [5.712, 1.647, 7.699], [4.63, 8.362, 9.411], [5.797, 2.002, 6.128], [9.65, 8.378, 11.939], [2.737, 7.598, 7.929], [9.898, 2.016, 5.62], [8.304, 2.949, 21.592], [9.778, 9.948, 22.977], [1.29, 0.102, 17.493], [9.779, 2.948, 22.977], [1.94, 8.198, 21.874], [7.003, 8.23, 19.825], [0.573, 4.696, 23.344], [3.053, 6.448, 21.589], [9.851, 1.502, 19.056], [5.774, 6.45, 21.395], [8.632, 1.199, 23.405], [3.381, 4.698, 23.403], [8.302, 6.451, 21.593], [6.488, 0.86, 16.617], [5.79, 3.005, 19.149], [0.261, 9.821, 15.898], [0.573, 8.199, 23.348], [4.186, 6.631, 17.369], [5.773, 9.948, 21.396], [5.303, 9.835, 19.315], [4.436, 4.648, 19.13], [0.674, 6.32, 19.12], [0.527, 2.947, 21.389], [5.822, 1.198, 23.352], [3.056, 2.948, 21.589], [8.633, 8.2, 23.406], [4.527, 2.947, 22.979], [4.48, 1.306, 19.004], [7.191, 1.199, 21.881], [3.38, 1.199, 23.402], [9.258, 0.839, 16.237], [3.885, 9.651, 17.633], [7.192, 4.699, 21.879], [4.417, 8.147, 19.701], [3.555, 8.209, 16.216], [0.479, 10.094, 19.303], [0.524, 9.947, 21.39], [3.96, 1.437, 15.758], [0.525, 6.449, 21.39], [8.634, 4.701, 23.404], [5.376, 6.48, 19.258], [7.189, 8.2, 21.882], [1.942, 4.697, 21.874], [1.807, 1.144, 19.769], [3.279, 4.761, 17.317], [3.108, 1.085, 17.53], [6.937, 4.744, 19.728], [4.524, 9.948, 22.98], [1.292, 8.243, 19.582], [6.918, 1.099, 19.675], [1.766, 4.708, 19.836], [8.222, 4.968, 18.06], [1.941, 1.199, 21.873], [9.778, 6.449, 22.977], [6.89, 6.617, 17.883], [5.822, 4.698, 23.349], [2.16, 2.955, 17.73], [4.525, 6.447, 22.979], [5.777, 2.947, 21.395], [8.206, 1.016, 18.042], [7.59, 2.994, 17.954], [5.27, 8.634, 15.448], [3.38, 8.198, 23.401], [1.663, 5.911, 17.494], [0.573, 1.199, 23.345], [9.246, 6.854, 18.631], [9.729, 6.903, 14.003], [6.703, 9.41, 17.811], [0.804, 2.973, 19.272], [3.052, 9.949, 21.59], [8.301, 9.949, 21.593], [5.821, 8.198, 23.354], [5.538, 2.213, 15.84], [2.797, 0.44, 11.925], [10.374, 10.124, 14.033], [7.984, 8.111, 18.303], [6.576, 8.856, 11.205], [6.623, 9.566, 15.987], [9.97, 4.44, 18.812], [5.101, 3.334, 17.163], [8.546, 1.527, 14.203], [2.18, 9.44, 15.266], [7.055, 10.291, 14.407], [6.677, 9.441, 12.85], [2.943, 5.48, 13.868], [7.402, 7.926, 13.441], [0.155, 7.886, 16.336], [5.144, 1.902, 12.227], [1.731, 8.799, 12.994], [1.382, 5.034, 13.105], [8.807, 5.454, 16.179], [6.701, 2.72, 14.696], [9.287, 7.028, 15.704], [9.16, 9.562, 18.503], [2.86, 7.168, 14.306]]}, "notes_on_the_results": {"known_limit": "Where our DFT code holds a lanthanide's 4f shell in the core, it uses pslibrary's PAW files with an added f projector. That projector was set by agreement with VASP, so a repeat in VASP isn't wholly independent. "}, "run_times": ["melt and quench of 2 cells with the learned potential PET-MAD, 64 runs (167 atoms): 2,065 to 4,726 s each on 4 vCPUs (AMD EPYC, Intel Xeon).", "r²SCAN relaxation in our DFT code, 127 runs (167 atoms): 105 to 1,175 s each on 16 vCPUs (AMD EPYC, Intel Xeon).", "HSE06 single point in our DFT code, 4 runs (167 atoms): 451 to 855 s each on 16 vCPUs (AMD EPYC)."]}